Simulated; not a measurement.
{"formula": "Sr3Au8Al3", "space_group": "C2/m", "property": "Bader charges", "method": {"name": "r²SCAN, with Bader's analysis of the density", "program": "our DFT code", "known_error": "In our tests on over 100 crystals, our DFT code's and VASP's mean charges of an element differed by 0.01 e in the median, and by about 0.3 e at most, in perchlorates, where our DFT code's match a calculation with all the electrons."}, "notes": ["Sites are numbered by element in the order of the structure's list, and are given only where an element's atoms differ by 0.05 e or more.", "A Bader charge is not an oxidation state: in a salt it's usually smaller, and in an alloy it also counts how the atoms share the space.", "Our own script averages the atoms' charges, and gives any maximum of the density on a bond between two like atoms of a non-metal or metalloid to those atoms.", "Electrons between the atoms, as in an electride, count as an atom's unless the density has a maximum there.", "The values leave out spin–orbit coupling."], "structure": {"cell": {"a": 16.812, "b": 4.521, "c": 9.228, "beta": 120.06}, "sites": [["Sr", "2a", 0, 0, 0], ["Sr", "4i", 0.2946, 0, 0.3483], ["Au", "4i", 0.1068, 0, 0.3807], ["Au", "4i", 0.1402, 0, 0.8376], ["Au", "4i", 0.359, 0, 0.7664], ["Au", "4i", 0.4799, 0, 0.3128], ["Al", "2c", 0, 0, 0.5], ["Al", "4i", 0.3193, 0, 0.9988]], "relaxed_in": "r²SCAN", "starting_structure": "a calculated one from the Alexandria database"}, "values": {"mean_charges_e": {"Sr": 1.45, "Au": -1.2, "Al": 1.76}, "charges_of_unlike_sites_e": {"Au1": -0.99, "Au2": -1.77, "Au3": -1.19, "Au4": -0.87}, "mean_basin_volumes_Å3": {"Sr": 18.0, "Au": 28.1, "Al": 8.4}}, "ground_state": {"method": "r²SCAN", "program": "our DFT code", "energy_above_hull_meV_per_atom": 33, "magnetic_order": "none"}, "run_times": {"this_property": ["Our DFT code, r²SCAN single point with Bader charges (14 atoms, 324 k-points): 26 s on 16 vCPUs (AMD EPYC)."]}}